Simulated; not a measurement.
{"formula": "Rb3K3Te4Se2", "space_group": "P-62m", "property": "relaxed structure and formation energy", "method": {"name": "r²SCAN+rVV10", "program": "dft"}, "notes": ["A learned potential took the relaxation's first steps, and DFT finished it. No distortion of lower symmetry was looked for, except any that an order of spins or orbitals brings, so the crystal may be unstable against one.", "The values with spin–orbit coupling rest on a further run, with no atom moved. All the others leave it out.", "The hull is built from a list of measured and predicted phases of these elements, in the same method. Most of those were relaxed by a learned potential and then loosely by DFT, which in a few left the potential's cell as it was.", "The formation energy is relative to bcc Rb, bcc K, trigonal Te and trigonal Se.", "Our list of phases has no other structure of this formula, so none was compared.", "Without spin–orbit coupling, a narrow gap in r²SCAN+rVV10 of a compound of Sb, Te, Hg or Tl can be too wide as well as too narrow.", "With spin–orbit coupling a gap in r²SCAN+rVV10 is usually too narrow, so it needn't be nearer the real one than the gap without."], "caution": "Some of these results are doubtful; see the notes after them.", "structure": {"cell": {"a": 9.442, "c": 6.435}, "sites": [["Rb", "3f", 0.2983, 0, 0], ["K", "3g", 0.6657, 0, 0.5], ["Te", "4h", "1/3", "2/3", 0.2189], ["Se", "2e", 0, 0, 0.3134]], "relaxed_in": "r²SCAN+rVV10", "before_relaxation": {"source": "a calculated one from the Open Quantum Materials Database", "space_group": "P-62m", "cell": {"a": 9.636, "c": 6.461}, "sites": [["Rb", "3f", 0.3, 0, 0], ["K", "3g", 0.6654, 0, 0.5], ["Te", "4h", "1/3", "2/3", 0.2211], ["Se", "2e", 0, 0, 0.3118]]}}, "values": {"formation_energy_eV_per_atom": -1.026, "energy_above_hull_meV_per_atom": 38, "cohesive_energy_eV_per_atom": 2.75, "band_gap_eV": 0.55, "gap_is_direct": false, "least_direct_gap_eV": 1.21, "density_g_per_cm3": 3.48, "volume_Å3_per_atom": 41.4, "magnetic_order": "none", "formation_energy_with_spin_orbit_eV_per_atom": -1.023, "band_gap_with_spin_orbit_eV": 0.34, "least_direct_gap_with_spin_orbit_eV": 1.03, "dimensions_of_bonding": 3, "is_polar": false, "nearest_neighbours_Å": {"Se–Se": 2.4, "Te–Te": 2.82, "K–Se": 3.38, "Rb–Se": 3.46}, "neighbours": {"Rb": "2 Se at 3.46 Å and 4 Te at 3.61 Å", "K": "2 Se at 3.38 Å and 4 Te at 3.63 Å", "Te": "1 Te at 2.82 Å, 3 Rb at 3.61 Å and 3 K at 3.63 Å", "Se": "1 Se at 2.40 Å, 3 K at 3.38 Å and 3 Rb at 3.46 Å"}, "lowest_mixture_of_other_formulas": [{"formula": "Rb2Te2", "space_group": "Pbam", "share_of_atoms": 0.426, "formation_energy_eV_per_atom": -1.033, "structure_is_from": "the Materials Project"}, {"formula": "K2TeSe", "space_group": "Pnma", "share_of_atoms": 0.407, "formation_energy_eV_per_atom": -1.077, "structure_is_by_analogy": true}, {"formula": "Rb2TeSe2", "space_group": "Cmc2_1", "share_of_atoms": 0.093, "formation_energy_eV_per_atom": -0.992, "structure_is_from": "our own calculations"}, {"formula": "K5Se3", "space_group": "I4/m", "share_of_atoms": 0.074, "formation_energy_eV_per_atom": -1.258, "structure_is_from": "the Materials Project"}], "energy_above_that_mixture_meV_per_atom": 38}, "notes_on_the_results": {"notes": ["With a gap as narrow as this crystal's, r²SCAN+rVV10 can put the wrong valley lowest, as it does in Ge.", "No moments survive from a start with parallel spins.", "The band gap is indirect, from Γ to A. The least direct gap lies at A."], "on_the_method": {"known_error": "On compounds with a large volume per atom in our tests, it missed measured formation enthalpies by 0.06 eV per atom and volumes by 1.7% on average. Its competing phases and elements may have used any of our builds. Put on one zero, their energies agreed within 0.13 meV per atom in nine of ten, but about one magnetic run in fifty ended in another state."}}, "run_times": {"relaxation_and_ground_state": ["The learned potential PET-MAD, first guess at the structure, which DFT may not use (12 atoms): 13 s on 4 vCPUs (AMD EPYC).", "r²SCAN+rVV10 single point, 2 runs (12 atoms, 36 k-points): 23 s and 54 s (spin-polarised) on 4 vCPUs (Intel Xeon).", "r²SCAN+rVV10 relaxation, 2 runs (12 atoms): 9 s (45 k-points, 8 steps) and 24 s (96 k-points, 5 steps) on 16 vCPUs.", "r²SCAN+rVV10 single point with band energies (12 atoms, 80 k-points, bands at 47 k-points): 13 s on 16 vCPUs (Intel Xeon).", "r²SCAN+rVV10 single point with band energies (12 atoms, 80 k-points, bands at 12 k-points): 32 s on 4 vCPUs (Intel Xeon).", "r²SCAN+rVV10+SOC single point with band energies, 2 runs (12 atoms, 36 k-points): 13 s (bands at 9 k-points) and 36 s (with a search for the band edges over many further k-points) on 16 vCPUs.", "Together these used 33 vCPU-minutes."]}}